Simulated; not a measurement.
{"material": "amorphous B₀.₆Mg₀.₄O₁.₃ on 4H-SiC", "family": "amorphous insulators on GaN and silicon carbide", "design": {"channel": "4H-SiC", "host": "B", "guest": "Mg", "share": 0.4, "nitrogen": 0}, "what": "one cell of amorphous B₀.₆Mg₀.₄O₁.₃", "formula": "Mg23B34O74", "method": "Quenched from the melt with the learned potential PET-MAD, which also gave the vibrations, and relaxed with its cell in r²SCAN (our DFT code). The gap with vibrations is from one snapshot, so its difference from the gap at rest is noisy. A gap is at Γ. It passes over one filled level for every 20 anions, and up to as many empty ones that are spread over fewer than ten atoms. The optical permittivity is from r²SCAN in VASP.", "check_against_measurements": {"summary": "Barriers for holes were compared with 18 photoemission values from three groups, mostly of simple oxides on GaN. A change of insulator within one group's values was 0.63 eV off, against 1.03 eV for predicting no change, but among the metal oxides alone it was hardly better than predicting no change. Barriers for electrons failed the same check (1.6 eV off, no better than no change), and oxynitrides, the interface's own dipole and the other properties are unchecked.", "properties": {"barrier for holes": {"bar": "missed, with an error in a change of 0.63 eV, where 0.5 was allowed and predicting no change gives 1.03", "least_change_taken_as_resolved": "0.65 eV"}}, "failed": {"barrier for electrons": "an error in a change of 1.63 eV, against a bar of 0.50 and 1.60 for predicting no change"}}, "known_limit": "Against 12 measured cases on GaN and SiC, ten of this method's conduction edges were within about 0.8 eV, as often high as low. MgO's was about 3 eV too low, and that of an oxide of Al and Ti 1.5 eV too high. So a change in the barrier for electrons between insulators was no better than predicting none.", "caveats": ["By our own rule, a cell is partly crystallised if its cations' strongest Bragg peak is over half a perfect crystal's. Glassy ones have 0.15 to 0.4 of it, and some lie between.", "The hybrid's gaps of these glasses can miss those of real films by about 2 eV either way. Silica's is 9.9 eV against a measured 8.9 (Afanas'ev and Stesmans, 2000), and MgO's barriers on GaN are 2.3 eV for holes and 0.1 for electrons, against a measured 1.2 and 2.8 (Supardan and colleagues, 2019)."], "quench_ps": 14.7, "partly_crystallised": false, "density_g_cm3": 2.118, "optical_permittivity_zz": 2.208, "gap_ev": {"r2scan": 4.412, "hse06": 5.522, "dielectric_dependent_pbe0": 8.209, "dielectric_dependent_pbe0_with_vibrations": 8.09}, "cations": {"B": {"anions_around": 3.088, "median_bond_angstrom": 1.384}, "Mg": {"anions_around": 4.565, "median_bond_angstrom": 2.005}}, "largest_force_left_ev_angstrom": 0.013, "structure_from_learned_potential": {"lattice_angstrom": [[11.876, 0.0, 0.0], [0.0, 11.876, 0.0], [0.0, 0.0, 11.876]], "sites_fractional": [["O", 0.4851, 0.2386, 0.8706], ["O", 0.0908, 0.8039, 0.2202], ["B", 0.4542, 0.7727, 0.5753], ["O", 0.9695, 0.9135, 0.3401], ["O", 0.3719, 0.6919, 0.521], ["B", 0.8168, 0.544, 0.6982], ["O", 0.8827, 0.6493, 0.7011], ["Mg", 0.1321, 0.0615, 0.9321], ["O", 0.26, 0.4858, 0.1328], ["B", 0.7463, 0.7563, 0.093], ["O", 0.6302, 0.4771, 0.8709], ["B", 0.4081, 0.3435, 0.2863], ["O", 0.2188, 0.7919, 0.4368], ["B", 0.865, 0.3805, 0.5837], ["O", 0.3022, 0.6174, 0.2768], ["B", 0.1936, 0.8641, 0.8626], ["O", 0.6892, 0.8329, 0.7727], ["Mg", 0.1814, 0.8696, 0.1063], ["B", 0.4153, 0.8307, 0.1685], ["O", 0.4185, 0.2515, 0.3499], ["B", 0.8311, 0.615, 0.0658], ["B", 0.1462, 0.2973, 0.8464], ["B", 0.9927, 0.8227, 0.2836], ["B", 0.564, 0.307, 0.1479], ["O", 0.6183, 0.9927, 0.2379], ["O", 0.4052, 0.8393, 0.2794], ["B", 0.1924, 0.2786, 0.6487], ["O", 0.9176, 0.3454, 0.4917], ["O", 0.992, 0.1821, 0.1211], ["Mg", 0.9748, 0.4259, 0.3613], ["B", 0.4215, 0.5569, 0.7522], ["O", 0.3214, 0.6145, 0.7382], ["O", 0.432, 0.8771, 0.5108], ["O", 0.9203, 0.7256, 0.2904], ["O", 0.5177, 0.6104, 0.7751], ["O", 0.7277, 0.8277, 0.1903], ["O", 0.4217, 0.4403, 0.749], ["O", 0.8672, 0.7267, 0.0421], ["B", 0.6257, 0.7032, 0.4649], ["B", 0.5706, 0.8133, 0.0075], ["Mg", 0.7393, 0.4086, 0.9739], ["Mg", 0.8194, 0.128, 0.8833], ["O", 0.2349, 0.0332, 0.5144], ["Mg", 0.7253, 0.027, 0.6096], ["Mg", 0.1761, 0.9336, 0.6397], ["Mg", 0.9797, 0.4968, 0.9051], ["B", 0.4944, 0.9764, 0.5252], ["O", 0.8675, 0.5163, 0.0252], ["O", 0.0264, 0.6412, 0.84], ["O", 0.475, 0.3696, 0.1944], ["O", 0.0192, 0.911, 0.6359], ["O", 0.5672, 0.7345, 0.5637], ["O", 0.138, 0.24, 0.7431], ["Mg", 0.7326, 0.1182, 0.195], ["B", 0.9559, 0.2217, 0.227], ["Mg", 0.1835, 0.5136, 0.7409], ["O", 0.8892, 0.8757, 0.7955], ["O", 0.2704, 0.7769, 0.8376], ["O", 0.2539, 0.3792, 0.6638], ["O", 0.1195, 0.8486, 0.951], ["Mg", 0.4893, 0.1117, 0.2836], ["O", 0.048, 0.1069, 0.482], ["Mg", 0.4968, 0.3932, 0.9286], ["O", 0.0651, 0.5732, 0.6552], ["Mg", 0.1644, 0.6928, 0.316], ["B", 0.9957, 0.6242, 0.7252], ["Mg", 0.3707, 0.7106, 0.959], ["O", 0.5341, 0.8428, 0.1247], ["Mg", 0.7501, 0.6649, 0.3094], ["Mg", 0.7405, 0.7393, 0.6376], ["O", 0.4627, 0.0559, 0.446], ["O", 0.855, 0.4675, 0.794], ["B", 0.7688, 0.9102, 0.7881], ["O", 0.4214, 0.7911, 0.6942], ["O", 0.5946, 0.2074, 0.1939], ["O", 0.8573, 0.1828, 0.273], ["O", 0.1131, 0.4046, 0.8604], ["O", 0.7017, 0.5852, 0.7155], ["O", 0.812, 0.1111, 0.0502], ["O", 0.8162, 0.2931, 0.8753], ["O", 0.1936, 0.9621, 0.8049], ["Mg", 0.9682, 0.7795, 0.9131], ["O", 0.7339, 0.6359, 0.128], ["B", 0.3237, 0.472, 0.039], ["B", 0.3148, 0.7434, 0.7262], ["B", 0.9496, 0.6138, 0.311], ["B", 0.298, 0.5098, 0.2414], ["O", 0.8285, 0.8835, 0.6059], ["O", 0.9745, 0.0955, 0.942], ["O", 0.3355, 0.8027, 0.0934], ["O", 0.2016, 0.2236, 0.5494], ["O", 0.4794, 0.0304, 0.8405], ["B", 0.6317, 0.8928, 0.1941], ["B", 0.2787, 0.09, 0.1415], ["O", 0.3311, 0.0533, 0.2362], ["B", 0.927, 0.127, 0.0441], ["O", 0.8627, 0.5397, 0.3097], ["O", 0.4972, 0.8077, 0.9258], ["B", 0.2687, 0.7495, 0.5277], ["O", 0.306, 0.2002, 0.0999], ["O", 0.1929, 0.2289, 0.9321], ["O", 0.2076, 0.0278, 0.0768], ["B", 0.6209, 0.5538, 0.7896], ["Mg", 0.5333, 0.8911, 0.7723], ["O", 0.0204, 0.2923, 0.2865], ["O", 0.5667, 0.985, 0.6114], ["B", 0.3746, 0.3633, 0.6726], ["O", 0.055, 0.5758, 0.3356], ["O", 0.3262, 0.3647, 0.9877], ["Mg", 0.9339, 0.9719, 0.485], ["O", 0.8267, 0.4871, 0.5946], ["O", 0.2329, 0.7729, 0.6374], ["O", 0.4263, 0.2835, 0.6203], ["Mg", 0.4199, 0.693, 0.3583], ["O", 0.8491, 0.3053, 0.6761], ["B", 0.8379, 0.351, 0.7798], ["Mg", 0.3783, 0.1935, 0.4955], ["O", 0.6093, 0.3519, 0.0526], ["Mg", 0.9119, 0.1946, 0.4311], ["O", 0.7507, 0.0236, 0.7828], ["B", 0.2737, 0.2634, 0.0126], ["O", 0.3288, 0.425, 0.3125], ["O", 0.7381, 0.7046, 0.4738], ["B", 0.4841, 0.1348, 0.8533], ["B", 0.1533, 0.1165, 0.5107], ["O", 0.3858, 0.5481, 0.9828], ["O", 0.5789, 0.6731, 0.3642], ["O", 0.6816, 0.7931, 0.0002], ["Mg", 0.322, 0.9455, 0.3862], ["O", 0.8183, 0.0874, 0.5017], ["B", 0.9183, 0.8879, 0.6775]]}, "structure_after_r2scan": {"lattice_angstrom": [[11.856, 0.073, 0.258], [0.073, 11.906, 0.07], [0.258, 0.07, 11.73]], "sites_fractional": [["O", 0.4942, 0.2368, 0.8837], ["O", 0.0945, 0.801, 0.227], ["B", 0.4549, 0.7726, 0.5758], ["O", 0.9559, 0.9113, 0.3327], ["O", 0.3735, 0.6937, 0.5213], ["B", 0.8222, 0.5448, 0.6947], ["O", 0.887, 0.65, 0.6953], ["Mg", 0.135, 0.0645, 0.9334], ["O", 0.2519, 0.4931, 0.1376], ["B", 0.7474, 0.7603, 0.089], ["O", 0.6304, 0.4713, 0.8671], ["B", 0.3869, 0.3397, 0.2948], ["O", 0.2188, 0.7979, 0.4448], ["B", 0.8752, 0.3804, 0.5811], ["O", 0.3054, 0.6128, 0.2859], ["B", 0.1948, 0.8623, 0.8675], ["O", 0.6878, 0.8361, 0.7683], ["Mg", 0.1828, 0.8687, 0.1084], ["B", 0.4179, 0.8317, 0.1685], ["O", 0.398, 0.2457, 0.3562], ["B", 0.8284, 0.6165, 0.0676], ["B", 0.1443, 0.301, 0.8536], ["B", 0.9891, 0.8191, 0.2824], ["B", 0.5572, 0.3162, 0.1596], ["O", 0.6135, 0.0009, 0.2301], ["O", 0.4106, 0.8333, 0.2817], ["B", 0.1844, 0.2837, 0.6515], ["O", 0.9291, 0.3434, 0.487], ["O", 0.9953, 0.1782, 0.1099], ["Mg", 0.9903, 0.4228, 0.3534], ["B", 0.4205, 0.5502, 0.7484], ["O", 0.3211, 0.6113, 0.7402], ["O", 0.432, 0.8781, 0.5129], ["O", 0.9202, 0.7205, 0.2873], ["O", 0.5167, 0.6017, 0.7694], ["O", 0.7299, 0.8418, 0.1767], ["O", 0.4211, 0.4342, 0.7417], ["O", 0.8682, 0.7254, 0.0383], ["B", 0.6301, 0.6987, 0.4654], ["B", 0.5732, 0.8121, 0.0022], ["Mg", 0.7365, 0.4108, 0.9772], ["Mg", 0.8208, 0.1292, 0.8784], ["O", 0.2378, 0.0453, 0.5185], ["Mg", 0.723, 0.0286, 0.6083], ["Mg", 0.1796, 0.9364, 0.6417], ["Mg", 0.9769, 0.5, 0.9053], ["B", 0.4956, 0.9751, 0.5247], ["O", 0.8609, 0.5167, 0.0262], ["O", 0.0308, 0.6407, 0.8311], ["O", 0.4604, 0.372, 0.205], ["O", 0.0232, 0.9157, 0.6346], ["O", 0.5686, 0.7351, 0.5627], ["O", 0.133, 0.244, 0.7508], ["Mg", 0.732, 0.1263, 0.1982], ["B", 0.9607, 0.2234, 0.2163], ["Mg", 0.1801, 0.5202, 0.7426], ["O", 0.8867, 0.8751, 0.7942], ["O", 0.2718, 0.7733, 0.8451], ["O", 0.2485, 0.3821, 0.6635], ["O", 0.1162, 0.8472, 0.9561], ["Mg", 0.4849, 0.1152, 0.2836], ["O", 0.0496, 0.1058, 0.4707], ["Mg", 0.4965, 0.3934, 0.9347], ["O", 0.072, 0.5761, 0.6424], ["Mg", 0.1683, 0.6957, 0.3271], ["B", 0.0003, 0.6257, 0.7149], ["Mg", 0.3747, 0.7074, 0.9622], ["O", 0.5359, 0.8507, 0.1186], ["Mg", 0.7548, 0.6516, 0.3104], ["Mg", 0.7447, 0.7407, 0.6352], ["O", 0.4656, 0.0548, 0.4455], ["O", 0.8593, 0.4693, 0.792], ["B", 0.7669, 0.9111, 0.7872], ["O", 0.4215, 0.7884, 0.6968], ["O", 0.5942, 0.2193, 0.207], ["O", 0.8593, 0.192, 0.2668], ["O", 0.1134, 0.409, 0.867], ["O", 0.7061, 0.586, 0.7129], ["O", 0.8121, 0.1133, 0.0486], ["O", 0.8178, 0.2954, 0.8776], ["O", 0.1981, 0.9601, 0.8075], ["Mg", 0.9704, 0.78, 0.9086], ["O", 0.7325, 0.6423, 0.1353], ["B", 0.3204, 0.473, 0.0442], ["B", 0.3154, 0.7406, 0.7313], ["B", 0.9553, 0.6097, 0.306], ["B", 0.2873, 0.5083, 0.2483], ["O", 0.8344, 0.8844, 0.6019], ["O", 0.9752, 0.0938, 0.932], ["O", 0.3384, 0.8023, 0.0968], ["O", 0.1853, 0.2317, 0.5502], ["O", 0.4747, 0.033, 0.8394], ["B", 0.6312, 0.9023, 0.1843], ["B", 0.2791, 0.0861, 0.1422], ["O", 0.3317, 0.0465, 0.2356], ["B", 0.927, 0.1259, 0.0367], ["O", 0.8731, 0.532, 0.3009], ["O", 0.4995, 0.8052, 0.9227], ["B", 0.2698, 0.7511, 0.5332], ["O", 0.3043, 0.1978, 0.1038], ["O", 0.1928, 0.2317, 0.9376], ["O", 0.2105, 0.0258, 0.0766], ["B", 0.6215, 0.5492, 0.7852], ["Mg", 0.5303, 0.8922, 0.7696], ["O", 0.0292, 0.2915, 0.27], ["O", 0.5663, 0.9825, 0.6103], ["B", 0.3666, 0.3554, 0.6763], ["O", 0.0611, 0.5762, 0.3337], ["O", 0.3226, 0.3655, 0.9949], ["Mg", 0.934, 0.9738, 0.4796], ["O", 0.8366, 0.4872, 0.5907], ["O", 0.2333, 0.7731, 0.6454], ["O", 0.4097, 0.2627, 0.6358], ["Mg", 0.4277, 0.6848, 0.3565], ["O", 0.8572, 0.3063, 0.676], ["B", 0.8426, 0.3532, 0.7803], ["Mg", 0.3664, 0.1805, 0.5048], ["O", 0.6035, 0.3639, 0.0629], ["Mg", 0.9123, 0.196, 0.4245], ["O", 0.7492, 0.0249, 0.7825], ["B", 0.2709, 0.2639, 0.0183], ["O", 0.3013, 0.4169, 0.3185], ["O", 0.7427, 0.699, 0.4728], ["B", 0.4855, 0.1355, 0.8582], ["B", 0.1489, 0.1233, 0.5096], ["O", 0.389, 0.545, 0.9864], ["O", 0.5863, 0.6644, 0.3656], ["O", 0.6831, 0.785, 0.9929], ["Mg", 0.3258, 0.944, 0.3856], ["O", 0.817, 0.0894, 0.4961], ["B", 0.9207, 0.8896, 0.6751]]}, "run_times": ["r²SCAN and HSE06 on the channel's crystal in our DFT code (8 atoms): 8 s on 16 vCPUs (Intel Xeon).", "melt, quench and vibrations of the glass with PET-MAD, 6 runs (131 atoms): 1,390 to 1,945 s each on 4 vCPUs (Intel Xeon).", "r²SCAN relaxation of the glass in our DFT code, 6 runs (131 atoms): 235 to 825 s each on 16 vCPUs (AMD EPYC).", "levels of the glass in our DFT code, once with HSE06 and twice with dielectric-dependent PBE0, 6 runs (131 atoms): 247 to 643 s each on 16 vCPUs (AMD EPYC, Intel Xeon).", "melt and quench of the insulator on the channel with PET-MAD, 10 runs (302 atoms): 1,370 to 2,985 s each on 16 vCPUs (AMD EPYC, Intel Xeon).", "r²SCAN relaxation of the stack in our DFT code, 10 runs (398 atoms): 210 to 527 s each on 16 vCPUs (AMD EPYC, Intel Xeon)."]}